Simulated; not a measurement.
{"formula": "Ba2FeO3Br", "space_group": "P4/nmm", "property": "magnetic ordering temperature, exchange couplings and magnons", "method": {"name": "r²SCAN linear response, with a classical Monte Carlo", "program": "The DFT code and UppASD 6.0.2"}, "notes": ["The spins are turned slightly, with all the electrons free to relax, and the energy is mapped on E = −Σ J e·e over pairs of unit vectors, so a positive J favours parallel spins.", "The response leaves out the U with which the crystal was relaxed.", "The Curie–Weiss temperature is much rougher than an ordering temperature, and can have the wrong sign where couplings compete.", "A coupling's neighbours are the number of such pairs that an atom of its first site has, on average.", "With the same couplings, quantum spins S would have mean-field and Curie–Weiss temperatures (S + 1)/S times as large as these classical ones.", "An element's sites are numbered as they come in the structure.", "The remaining notes are on the crystal's structure and ground state.", "In our tests on oxides, the gap in r²SCAN with a U missed measured ones by 0.5 eV on average, and was about as often too wide as too narrow.", "r²SCAN+U+rVV10 can choose the wrong magnetic order, or give one to a crystal that really has none."], "caution": "Some of these results are doubtful; see the notes after them.", "structure": {"origin_choice": 2, "cell": {"a": 4.062, "c": 15.767}, "sites": [["Ba", "2c", 0.25, 0.25, 0.0921], ["Ba", "2c", 0.25, 0.25, 0.3309], ["Fe", "2c", 0.25, 0.25, 0.8026], ["O", "2c", 0.25, 0.25, 0.9222], ["O", "4f", 0.75, 0.25, 0.2178], ["Br", "2c", 0.25, 0.25, 0.5768]], "relaxed_in": "r²SCAN+U+rVV10 (U = 2.5 eV on Fe)", "starting_structure": "a calculated one from the Materials Project"}, "values": {"neel_temperature_K": 270, "mean_field_temperature_K": 611, "curie_weiss_temperature_K": -579, "model_keeps_the_order": true, "magnon_bandwidth_meV": 67, "fastest_magnon_speed_km_per_s": 29, "mean_spins_with_what_they_induce_μB": {"Fe": 4.8}, "chief_couplings": [{"pair": "Fe–Fe", "distance_Å": 4.06, "neighbours": 4, "spins": "opposed", "J_meV": -38.3}, {"pair": "Fe–Fe", "distance_Å": 5.74, "neighbours": 4, "spins": "parallel", "J_meV": 0.8}, {"pair": "Fe–Fe", "distance_Å": 6.86, "neighbours": 4, "spins": "half opposed", "J_meV": -0.17}, {"pair": "Fe–Fe", "distance_Å": 8.12, "neighbours": 4, "spins": "parallel", "J_meV": 0.3}]}, "ground_state": {"method": "r²SCAN+U+rVV10", "program": "dft", "energy_above_hull_meV_per_atom": 0, "magnetic_order": "antiferromagnetic"}, "notes_on_the_results": {"notes": ["In this calculation it is an insulator. The moment on O1 (0.27 μB) counts as induced, and not as a spin. Induced moments are by Hirshfeld's partitioning.", "All of one atom's couplings add up to: Fe +158 meV. In such a sum each counts as positive where it favours this order. The model fades them out between 7 and 14 Å, and each sum is of the faded ones, though the chief couplings are given whole. In the model, parallel spins lie 154 meV per spin above this order, with the structure held.", "In the model this order is stable against every small turn, so no spiral, canting or other order lies lower.", "In one direction its order has next to no stiffness, since its layers or chains are hardly coupled or since couplings cancel, and a lone layer or chain of such spins never quite orders. So the Monte Carlo's figure is only an estimate: the temperature at which the order spreads across the finite sample that was simulated, or across one of its layers. Whether and where the real crystal orders would depend on its anisotropy and on quantum fluctuations, which are left out.", "The magnons are from linear spin-wave theory without anisotropy. The long waves' speed in the slowest direction couldn't be settled.", "The response is on a k-mesh of 36 points, with a smearing of 0.05 eV.", "For Cr, Mn, Fe and Ni, r²SCAN's couplings are usually too strong (judging by Alaei et al., arXiv:2504.15764). Classical spins order too low, which partly hides that in the temperature."]}, "run_times": {"this_property": ["r²SCAN single point (28 atoms, 32 k-points, spin-polarised, light settings): 7 s on 16 vCPUs (Intel Xeon).", "r²SCAN single point with exchange couplings (28 atoms, 36 k-points, spin-polarised): 4.7 min on 16 vCPUs (Intel Xeon).", "UppASD, classical Heisenberg Monte Carlo temperature scan with the model's ground state and spin waves (4 spins and 168 couplings per cell, supercells of some thousands of spins): 2.8 min on 2 vCPUs (AMD EPYC).", "Together these used 82 vCPU-minutes."]}}